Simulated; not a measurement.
{"formula": "V2O5", "space_group": "Pmmn", "property": "point defect", "of": {"defect": "interstitial O"}, "method": {"name": "r²SCAN+rVV10 supercell at one k-point, searched from several starting structures in PBEsol, corrected for its size, and set against HSE06's band edges", "program": "VASP 6.6.1, with our DFT code for the band edges and the permittivity, and pydefect 0.10.1 for the correction", "known_error": "This sort of defect wasn't checked systematically, but donors' levels deeper than 0.1 eV were 0.4 eV from measured ones on average, and anion vacancies' 0.6 eV; formation energies were 0.5 eV off for Schottky and Frenkel pairs, nearly all in halides, and a like calculation of neutral oxygen vacancies was 0.8 eV off."}, "notes": ["Charges from 0 to −2 were calculated, in a supercell of 112 atoms whose images lie 11.0 Å apart. There, at one mean-value k-point, away from Γ, VASP relaxed nine defect structures with PBEsol, and then, with r²SCAN+rVV10, the best at each charge that the defect held. A relaxation stops, often at its first step in the second functional, once it is predicted to gain under 4 meV more in the first or 8 meV in the second, and that gain is counted. One that runs out of steps may have up to 50 meV left. The size correction (after Kumagai and Oba) uses a static permittivity of 5 to 27 by axis.", "O₂ is taken as no richer than at 1000 K and 1 bar, and all else is at 0 K.", "Only its likeliest places were calculated, so a lower one may have been missed. Only the nearest neighbours are listed, so longer bonds may be left out. In such a compound of V, HSE06's gap may be too wide as well as too narrow, and the levels' depths err with it. The edges' error also passes into the formation energies of charged states, and of those with a shallow or localised carrier.", "The remaining notes are on the crystal's structure and ground state.", "A real form can lie above another if it is made at high pressure or temperature. DFT can also misrank two forms, as r²SCAN puts rutile above anatase, and hcp Co above bcc.", "In our tests on thirteen oxides of pentavalent V, the gap in r²SCAN was from 13% narrower than the measured one to 30% wider, and more often wider."], "caution": "The crystal's structure or ground state is in some doubt; see the notes after the results.", "values": {"host_band_gap_eV": 3.26, "stable_charges": [0, -2], "further_charges_may_be_stable": true, "transition_levels": [{"charges": "0/-2", "above_valence_band_eV": 2.63, "below_conduction_band_eV": 0.63}], "formation_energy_with_fermi_level_at_valence_band_top_eV": {"0": 1.85, "-2": 7.11}, "formation_energy_with_fermi_level_in_mid_gap_eV": 1.85, "growth_for_these_energies": {"favours_the_defect": "most", "chemical_potentials_from_elements_at_0_K_eV": {"O": -1.1}, "in_equilibrium_with": ["solid V₃O₇ from the Materials Project"]}}, "structure": {"origin_choice": 2, "cell": {"a": 3.535, "b": 11.564, "c": 4.222}, "sites": [["V", "4e", 0.25, 0.1018, 0.1118], ["O", "2a", 0.25, 0.25, 1.0064], ["O", "4e", 0.25, 0.1032, 0.4852], ["O", "4e", 0.25, 0.5687, 0.9962]], "relaxed_in": "r²SCAN+rVV10", "starting_structure": "a measured one from the Crystallography Open Database"}, "ground_state": {"method": "r²SCAN+rVV10", "program": "our DFT code", "energy_above_hull_meV_per_atom": 13, "magnetic_order": "none"}, "notes_on_the_results": {"notes": ["Aligned by the mean electrostatic potential, HSE06's valence-band top lies 0.66 eV below r²SCAN+rVV10's, and its conduction-band bottom 0.59 eV above r²SCAN+rVV10's, whose gap is 2.01 eV with the supercell's settings. Unless it is said below, a deep level stays put while those edges move, so its depth changes by that edge's shift.", "The level (0/−2) takes more than one electron at once (negative U), and there the charge −1 lies 1.07 eV higher.", "At a charge of −2, it has 1 V at 1.61 Å, and one V atom has moved 1.1 Å towards it. At a charge of 0, it has 1 O at 1.45 Å, and one O atom has moved 0.8 Å away from it.", "From its element at 0 K, whatever else that would form, it costs 1.10 eV less.", "No run was made at a positive charge, since the search stops where PBEsol shows no level of the defect's own for more holes, so such a state isn't ruled out.", "With the Fermi level at the valence-band top, the formation energy is 5.55 eV at a charge of −1. By these runs that charge is never stable.", "The remaining notes are on the crystal's structure and ground state.", "The crystal lies 13 meV per atom above another structure of this formula, one from our own calculations in space group P4/n."]}, "run_times": {"this_property": ["Our DFT code, r²SCAN single point, 2 runs (14 atoms): 7 s (48 k-points) and 10 s (224 k-points) on 4 vCPUs.", "Our DFT code, r²SCAN single point with band energies (14 atoms, 48 k-points, bands at 97 k-points): 6 s on 16 vCPUs (AMD EPYC).", "Our DFT code, r²SCAN single point with band energies, 3 runs (14 atoms): from 6 s (48 k-points, bands at 8 k-points) to 9 s (48 k-points, bands at 31 k-points) on 4 vCPUs (Intel Xeon), summing to 23 s.", "Our DFT code, HSE06 single point with band energies (14 atoms, 64 k-points, bands at 3 k-points): 33 s on 16 vCPUs (AMD EPYC).", "Our DFT code, r²SCAN DFPT Γ-point phonons, permittivity and Born charges with their ground state (14 atoms, 100 k-points, further k-points of its own for the field's response): 23 s on 16 vCPUs (AMD EPYC).", "pydefect, finite-size charge corrections, 6 runs: 3 s each on 4 vCPUs (AMD EPYC), summing to 18 s.", "Its runs, timed or not, include those on the perfect crystal, and any on an element, but not those behind its hull of competing phases."]}}